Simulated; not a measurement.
{"formula": "Cr4SiSe8", "space_group": "F-43m", "property": "relaxed structure and formation energy", "method": {"name": "r²SCAN", "program": "dft", "known_error": "On compounds other than oxides and halides in our tests, it missed measured formation enthalpies by 0.06 eV per atom and volumes by 1.6% on average. Its competing phases and elements may have used any of our builds. Put on one zero, their energies agreed within 0.13 meV per atom in nine of ten, but about one magnetic run in fifty ended in another state."}, "notes": ["A learned potential took the relaxation's first steps, and DFT finished it. No distortion of lower symmetry was looked for, except any that an order of spins or orbitals brings, so the crystal may be unstable against one.", "The hull is built from a list of measured and predicted phases of these elements, in the same method. Most of those were relaxed by a learned potential and then loosely by DFT, which in a few left the potential's cell as it was.", "In our tests the cohesive energies of 22 transition metals missed by 0.4 eV per atom on average, and a compound carries its elements' errors in proportion.", "A label such as Se1 counts that element's sites, in the structure's order.", "Our list of phases has no other structure of this formula, so none was compared.", "Its gap is called direct or indirect in the zone of the magnetic cell, which is twice as large as the crystal's primitive cell and folds its bands.", "r²SCAN can choose the wrong magnetic order, or give one to a crystal that really has none."], "caution": "Some of these results are doubtful; see the notes after them.", "values": {"formation_energy_eV_per_atom": -0.723, "energy_above_hull_meV_per_atom": 40, "cohesive_energy_eV_per_atom": 3.71, "band_gap_eV": 0.52, "gap_is_direct": true, "least_direct_gap_eV": 0.52, "density_g_per_cm3": 5.1, "volume_Å3_per_atom": 21.72, "magnetic_order": "antiferromagnetic", "kind_of_order_is_decided_in_this_method": true, "net_moment_μB_per_formula_unit": 0.0, "dimensions_of_bonding": 3, "is_polar": false, "nearest_neighbours_Å": {"Si–Se": 2.33, "Cr–Se": 2.46}, "neighbours": {"Cr": "6 Se (3 at 2.46 and 3 at 2.64 Å) [CrSe₆ octahedron, angles 84 to 92°]", "Si": "4 Se at 2.33 Å [SiSe₄ tetrahedron]", "Se1": "1 Si at 2.33 Å and 3 Cr at 2.64 Å", "Se2": "3 Cr at 2.46 Å"}, "shortest_distances_of_other_pairs_Å": {"Cr–Cr": 3.46}, "lowest_mixture_of_other_formulas": [{"formula": "Cr2Se3", "space_group": "R-3", "share_of_atoms": 0.769, "formation_energy_eV_per_atom": -0.834, "structure_is_from": "the Materials Project"}, {"formula": "SiSe2", "space_group": "P2_1/c", "share_of_atoms": 0.231, "formation_energy_eV_per_atom": -0.526, "structure_is_by_analogy": true}], "energy_above_that_mixture_meV_per_atom": 40}, "structure": {"cell": {"a": 10.414}, "sites": [["Cr", "16e", 0.3825, 0.3825, 0.3825], ["Si", "4a", 0, 0, 0], ["Se", "16e", 0.1294, 0.1294, 0.1294], ["Se", "16e", 0.6183, 0.6183, 0.6183]], "relaxed_in": "r²SCAN", "before_relaxation": {"source": "a calculated one, made by putting other elements into a structure from the Materials Project or the Crystallography Open Database and relaxing it with the learned potential PET-OMat", "space_group": "F-43m", "cell": {"a": 10.409}, "sites": [["Cr", "16e", 0.3838, 0.3838, 0.3838], ["Si", "4a", 0, 0, 0], ["Se", "16e", 0.1321, 0.1321, 0.1321], ["Se", "16e", 0.6197, 0.6197, 0.6197]]}}, "notes_on_the_results": {"notes": ["Through its 6 Se, Cr shares edges with 6 Cr, and corners with 3 Si. Through its 4 Se, Si shares corners with 12 Cr.", "The formation energy is relative to antiferromagnetic bcc Cr, diamond Si and trigonal Se.", "The SiSe₂ in the mixture lies 9 meV per atom below a measured form, which is in space group Ibam (COD 2107125).", "Without a U, the gap in r²SCAN of a compound with moments on an open d shell can be several times too narrow."]}, "run_times": {"relaxation_and_ground_state": ["The learned potential PET-OMat, first guess at the structure, which DFT may not use (13 atoms): 7 s on 4 vCPUs (Intel Xeon).", "r²SCAN single point, 4 runs (13 atoms): from 14 s (6×6×6 k-mesh, light settings) to 43 s (7×7×7 k-mesh, spin-polarised) on 4 vCPUs (AMD EPYC), summing to 1.7 min.", "r²SCAN single point, 9 runs (spin-polarised): from 13 s (13 atoms, 6×6×6 k-mesh, light settings) to 46 s (26 atoms, 216 k-points) on 16 vCPUs (AMD EPYC), summing to 4.0 min.", "r²SCAN relaxation, 3 runs (spin-polarised): from 18 s (13 atoms, 5×5×5 k-mesh, 6 steps) to 34 s (26 atoms, 36 k-points, 6 steps) on 16 vCPUs (AMD EPYC), summing to 83 s.", "r²SCAN single point with band energies, 2 runs (26 atoms, 216 k-points, spin-polarised): 52 s (bands at 3 k-points) and 1.8 min (bands at 43 k-points) on 16 vCPUs (AMD EPYC).", "Together these used 2.3 vCPU-hours."]}}